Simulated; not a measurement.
{"series": "A molecule breaks one of a surface atom's bonds (the etchant: HCl; the proton's relay: none; the surface: Si(110), with one H on each top Si atom; the site: 1; the bond: to *Si (a back bond); the atom's bonds to the solid: 3)", "what_changes": "the atom's end groups", "about": "These values are gathered from the members' own records, and the series may have further members that aren't given here. A pair of members is compared in the methods that have both. The methods disagree on it if two put it in opposite orders, each by more than any stated margin, and it's otherwise too close to tell if one is within that margin. Signs are counted likewise. A percentage is null where the mean size is within the margin. Agreement between methods doesn't show that they're right.", "quantities": [{"quantity": "the barrier from the lowest earlier minimum on the surface to the saddle, in eV", "methods_and_checks": ["Plane-wave PAW DFT on slabs in VASP 6.6.1, with no zero-point terms. A learned potential proposed the structures, r²SCAN+rVV10 converged them, and any other method is a single point on those. Where 17 saddles from the same search were set against experiments, mostly for small molecules on silicon and metals, r²SCAN+rVV10's energy from the gas was off by 0.38 eV on average (70% of their mean size), and too low in 16. Against seven measured activation energies of eliminations from silanes, halodisilanes and germanes in the gas, r²SCAN+rVV10 with zero-point terms was off by 0.18 eV on average (8%), and missed our mark on the changes between like reactions (0.28 eV off, or about 100% of their mean size). On those molecules ωB97M-V (7%) and CCSD(T) (5%) met our marks. The highest step of one atom's removal didn't predict the measured activation energies of eight whole etches of Si and SiO₂, and missed our mark. Three of those, all by halogens or their atoms, had a stage for which no path to a stable product was found, and the other five were off by 0.8 eV on average (about 80%). These checks, and any counts of repeated searches, are from calculations in our DFT code, another code. The quickest 26 of 28 steps that were searched afresh in both codes had the same sort of outcome, though in one a search found only a part of the path. Their r²SCAN+rVV10 barriers and other energies differed by a mean 0.018 eV (under 2%), and by at most 0.05 eV but for two reaction energies (0.13 and 0.28 eV), whose searches probably found different products. The other 2 weren't compared. RPBE has no dispersion term, so can put a state that dispersion binds, as it does a large adsorbed molecule, far too high. The methods' agreement is therefore also counted without it. A value “on a cluster” is a hybrid's on the slab, corrected to the named method on a cluster that is cut from it, and so isn't independent of that hybrid's."], "members": [{"member": "Cl", "r²SCAN+rVV10": 2.27, "CCSD(T) on a cluster": 2.52, "HSE06-D3(BJ)": 2.28, "rev-vdW-DF2": 2.11, "RPBE": 2.44, "ωB97M-V on a cluster": 2.4}, {"member": "F", "r²SCAN+rVV10": 2.08, "CCSD(T) on a cluster": 2.42, "HSE06-D3(BJ)": 2.16, "rev-vdW-DF2": 1.96, "RPBE": 2.36, "ωB97M-V on a cluster": 2.34}, {"member": "H", "r²SCAN+rVV10": 2.17, "CCSD(T) on a cluster": 2.49, "HSE06-D3(BJ)": 2.27, "rev-vdW-DF2": 2.03, "RPBE": 2.51, "ωB97M-V on a cluster": 2.44}], "agreement": {"margin": 0.03, "all methods but CCSD(T) on a cluster and RPBE and ωB97M-V on a cluster": {"on_each_member's_sign": {"agree": 3, "disagree": 0}, "on_each_pair's_order": {"agree": 2, "disagree": 0, "too_close_to_tell": 1}}, "all methods": {"on_each_member's_sign": {"agree": 3, "disagree": 0}, "on_each_pair's_order": {"agree": 2, "disagree": 1}}, "HSE06-D3(BJ) against r²SCAN+rVV10": {"on_each_member's_sign": {"agree": 3, "disagree": 0}, "on_each_pair's_order": {"agree": 2, "disagree": 0, "too_close_to_tell": 1}, "mean_difference": 0.0633, "mean_absolute_difference_as_percent_of_the_mean_size": 2.9, "mean_absolute_difference_in_changes_between_members_as_percent_of_their_mean_size": 47.4}, "rev-vdW-DF2 against r²SCAN+rVV10": {"on_each_member's_sign": {"agree": 3, "disagree": 0}, "on_each_pair's_order": {"agree": 3, "disagree": 0}, "mean_difference": -0.14, "mean_absolute_difference_as_percent_of_the_mean_size": 6.4, "mean_absolute_difference_in_changes_between_members_as_percent_of_their_mean_size": 21.1}, "CCSD(T) on a cluster against r²SCAN+rVV10": {"on_each_member's_sign": {"agree": 3, "disagree": 0}, "on_each_pair's_order": {"agree": 2, "disagree": 0, "too_close_to_tell": 1}, "mean_difference": 0.303, "mean_absolute_difference_as_percent_of_the_mean_size": 14.0, "mean_absolute_difference_in_changes_between_members_as_percent_of_their_mean_size": 47.4}, "RPBE against r²SCAN+rVV10": {"on_each_member's_sign": {"agree": 3, "disagree": 0}, "on_each_pair's_order": {"agree": 2, "disagree": 1}, "mean_difference": 0.263, "mean_absolute_difference_as_percent_of_the_mean_size": 12.1, "mean_absolute_difference_in_changes_between_members_as_percent_of_their_mean_size": 89.5}, "ωB97M-V on a cluster against r²SCAN+rVV10": {"on_each_member's_sign": {"agree": 3, "disagree": 0}, "on_each_pair's_order": {"agree": 2, "disagree": 1}, "mean_difference": 0.22, "mean_absolute_difference_as_percent_of_the_mean_size": 10.1, "mean_absolute_difference_in_changes_between_members_as_percent_of_their_mean_size": 73.7}}}, {"quantity": "the largest rise on the whole way from the reactants to the products, any desorption included, in eV", "methods_and_checks": ["Plane-wave PAW DFT on slabs in VASP 6.6.1, with no zero-point terms. A learned potential proposed the structures, r²SCAN+rVV10 converged them, and any other method is a single point on those. Where 17 saddles from the same search were set against experiments, mostly for small molecules on silicon and metals, r²SCAN+rVV10's energy from the gas was off by 0.38 eV on average (70% of their mean size), and too low in 16. Against seven measured activation energies of eliminations from silanes, halodisilanes and germanes in the gas, r²SCAN+rVV10 with zero-point terms was off by 0.18 eV on average (8%), and missed our mark on the changes between like reactions (0.28 eV off, or about 100% of their mean size). On those molecules ωB97M-V (7%) and CCSD(T) (5%) met our marks. The highest step of one atom's removal didn't predict the measured activation energies of eight whole etches of Si and SiO₂, and missed our mark. Three of those, all by halogens or their atoms, had a stage for which no path to a stable product was found, and the other five were off by 0.8 eV on average (about 80%). These checks, and any counts of repeated searches, are from calculations in our DFT code, another code. The quickest 26 of 28 steps that were searched afresh in both codes had the same sort of outcome, though in one a search found only a part of the path. Their r²SCAN+rVV10 barriers and other energies differed by a mean 0.018 eV (under 2%), and by at most 0.05 eV but for two reaction energies (0.13 and 0.28 eV), whose searches probably found different products. The other 2 weren't compared. RPBE has no dispersion term, so can put a state that dispersion binds, as it does a large adsorbed molecule, far too high. The methods' agreement is therefore also counted without it. A value “on a cluster” is a hybrid's on the slab, corrected to the named method on a cluster that is cut from it, and so isn't independent of that hybrid's."], "members": [{"member": "Cl", "r²SCAN+rVV10": 2.27, "CCSD(T) on a cluster": 2.52, "HSE06-D3(BJ)": 2.28, "rev-vdW-DF2": 2.11, "RPBE": 2.44, "ωB97M-V on a cluster": 2.4}, {"member": "F", "r²SCAN+rVV10": 2.08, "CCSD(T) on a cluster": 2.42, "HSE06-D3(BJ)": 2.16, "rev-vdW-DF2": 1.96, "RPBE": 2.36, "ωB97M-V on a cluster": 2.34}, {"member": "H", "r²SCAN+rVV10": 2.17, "CCSD(T) on a cluster": 2.49, "HSE06-D3(BJ)": 2.27, "rev-vdW-DF2": 2.03, "RPBE": 2.55, "ωB97M-V on a cluster": 2.44}], "agreement": {"margin": 0.03, "all methods but CCSD(T) on a cluster and RPBE and ωB97M-V on a cluster": {"on_each_member's_sign": {"agree": 3, "disagree": 0}, "on_each_pair's_order": {"agree": 2, "disagree": 0, "too_close_to_tell": 1}}, "all methods": {"on_each_member's_sign": {"agree": 3, "disagree": 0}, "on_each_pair's_order": {"agree": 2, "disagree": 1}}, "HSE06-D3(BJ) against r²SCAN+rVV10": {"on_each_member's_sign": {"agree": 3, "disagree": 0}, "on_each_pair's_order": {"agree": 2, "disagree": 0, "too_close_to_tell": 1}, "mean_difference": 0.0633, "mean_absolute_difference_as_percent_of_the_mean_size": 2.9, "mean_absolute_difference_in_changes_between_members_as_percent_of_their_mean_size": 47.4}, "rev-vdW-DF2 against r²SCAN+rVV10": {"on_each_member's_sign": {"agree": 3, "disagree": 0}, "on_each_pair's_order": {"agree": 3, "disagree": 0}, "mean_difference": -0.14, "mean_absolute_difference_as_percent_of_the_mean_size": 6.4, "mean_absolute_difference_in_changes_between_members_as_percent_of_their_mean_size": 21.1}, "CCSD(T) on a cluster against r²SCAN+rVV10": {"on_each_member's_sign": {"agree": 3, "disagree": 0}, "on_each_pair's_order": {"agree": 2, "disagree": 0, "too_close_to_tell": 1}, "mean_difference": 0.303, "mean_absolute_difference_as_percent_of_the_mean_size": 14.0, "mean_absolute_difference_in_changes_between_members_as_percent_of_their_mean_size": 47.4}, "RPBE against r²SCAN+rVV10": {"on_each_member's_sign": {"agree": 3, "disagree": 0}, "on_each_pair's_order": {"agree": 2, "disagree": 1}, "mean_difference": 0.277, "mean_absolute_difference_as_percent_of_the_mean_size": 12.7, "mean_absolute_difference_in_changes_between_members_as_percent_of_their_mean_size": 110.5}, "ωB97M-V on a cluster against r²SCAN+rVV10": {"on_each_member's_sign": {"agree": 3, "disagree": 0}, "on_each_pair's_order": {"agree": 2, "disagree": 1}, "mean_difference": 0.22, "mean_absolute_difference_as_percent_of_the_mean_size": 10.1, "mean_absolute_difference_in_changes_between_members_as_percent_of_their_mean_size": 73.7}}}, {"quantity": "the saddle's energy from the gas, in eV", "methods_and_checks": ["Plane-wave PAW DFT on slabs in VASP 6.6.1, with no zero-point terms. A learned potential proposed the structures, r²SCAN+rVV10 converged them, and any other method is a single point on those. Where 17 saddles from the same search were set against experiments, mostly for small molecules on silicon and metals, r²SCAN+rVV10's energy from the gas was off by 0.38 eV on average (70% of their mean size), and too low in 16. Against seven measured activation energies of eliminations from silanes, halodisilanes and germanes in the gas, r²SCAN+rVV10 with zero-point terms was off by 0.18 eV on average (8%), and missed our mark on the changes between like reactions (0.28 eV off, or about 100% of their mean size). On those molecules ωB97M-V (7%) and CCSD(T) (5%) met our marks. The highest step of one atom's removal didn't predict the measured activation energies of eight whole etches of Si and SiO₂, and missed our mark. Three of those, all by halogens or their atoms, had a stage for which no path to a stable product was found, and the other five were off by 0.8 eV on average (about 80%). These checks, and any counts of repeated searches, are from calculations in our DFT code, another code. The quickest 26 of 28 steps that were searched afresh in both codes had the same sort of outcome, though in one a search found only a part of the path. Their r²SCAN+rVV10 barriers and other energies differed by a mean 0.018 eV (under 2%), and by at most 0.05 eV but for two reaction energies (0.13 and 0.28 eV), whose searches probably found different products. The other 2 weren't compared. RPBE has no dispersion term, so can put a state that dispersion binds, as it does a large adsorbed molecule, far too high. The methods' agreement is therefore also counted without it. A value “on a cluster” is a hybrid's on the slab, corrected to the named method on a cluster that is cut from it, and so isn't independent of that hybrid's."], "members": [{"member": "Cl", "r²SCAN+rVV10": 2.09, "CCSD(T) on a cluster": 2.35, "HSE06-D3(BJ)": 2.07, "rev-vdW-DF2": 1.93, "RPBE": 2.44, "ωB97M-V on a cluster": 2.23}, {"member": "F", "r²SCAN+rVV10": 1.85, "CCSD(T) on a cluster": 2.19, "HSE06-D3(BJ)": 1.91, "rev-vdW-DF2": 1.74, "RPBE": 2.35, "ωB97M-V on a cluster": 2.11}, {"member": "H", "r²SCAN+rVV10": 2.03, "CCSD(T) on a cluster": 2.35, "HSE06-D3(BJ)": 2.1, "rev-vdW-DF2": 1.89, "RPBE": 2.55, "ωB97M-V on a cluster": 2.31}], "agreement": {"margin": 0.03, "all methods but CCSD(T) on a cluster and RPBE and ωB97M-V on a cluster": {"on_each_member's_sign": {"agree": 3, "disagree": 0}, "on_each_pair's_order": {"agree": 2, "disagree": 0, "too_close_to_tell": 1}}, "all methods": {"on_each_member's_sign": {"agree": 3, "disagree": 0}, "on_each_pair's_order": {"agree": 2, "disagree": 1}}, "HSE06-D3(BJ) against r²SCAN+rVV10": {"on_each_member's_sign": {"agree": 3, "disagree": 0}, "on_each_pair's_order": {"agree": 2, "disagree": 0, "too_close_to_tell": 1}, "mean_difference": 0.0367, "mean_absolute_difference_as_percent_of_the_mean_size": 2.5, "mean_absolute_difference_in_changes_between_members_as_percent_of_their_mean_size": 37.5}, "rev-vdW-DF2 against r²SCAN+rVV10": {"on_each_member's_sign": {"agree": 3, "disagree": 0}, "on_each_pair's_order": {"agree": 3, "disagree": 0}, "mean_difference": -0.137, "mean_absolute_difference_as_percent_of_the_mean_size": 6.9, "mean_absolute_difference_in_changes_between_members_as_percent_of_their_mean_size": 20.8}, "CCSD(T) on a cluster against r²SCAN+rVV10": {"on_each_member's_sign": {"agree": 3, "disagree": 0}, "on_each_pair's_order": {"agree": 2, "disagree": 0, "too_close_to_tell": 1}, "mean_difference": 0.307, "mean_absolute_difference_as_percent_of_the_mean_size": 15.4, "mean_absolute_difference_in_changes_between_members_as_percent_of_their_mean_size": 33.3}, "RPBE against r²SCAN+rVV10": {"on_each_member's_sign": {"agree": 3, "disagree": 0}, "on_each_pair's_order": {"agree": 2, "disagree": 1}, "mean_difference": 0.457, "mean_absolute_difference_as_percent_of_the_mean_size": 22.9, "mean_absolute_difference_in_changes_between_members_as_percent_of_their_mean_size": 70.8}, "ωB97M-V on a cluster against r²SCAN+rVV10": {"on_each_member's_sign": {"agree": 3, "disagree": 0}, "on_each_pair's_order": {"agree": 2, "disagree": 1}, "mean_difference": 0.227, "mean_absolute_difference_as_percent_of_the_mean_size": 11.4, "mean_absolute_difference_in_changes_between_members_as_percent_of_their_mean_size": 58.3}}}, {"quantity": "the adsorption energy, in eV", "methods_and_checks": ["Plane-wave PAW DFT on slabs in VASP 6.6.1, with no zero-point terms. A learned potential proposed the structures, r²SCAN+rVV10 converged them, and any other method is a single point on those. Where 17 saddles from the same search were set against experiments, mostly for small molecules on silicon and metals, r²SCAN+rVV10's energy from the gas was off by 0.38 eV on average (70% of their mean size), and too low in 16. Against seven measured activation energies of eliminations from silanes, halodisilanes and germanes in the gas, r²SCAN+rVV10 with zero-point terms was off by 0.18 eV on average (8%), and missed our mark on the changes between like reactions (0.28 eV off, or about 100% of their mean size). On those molecules ωB97M-V (7%) and CCSD(T) (5%) met our marks. The highest step of one atom's removal didn't predict the measured activation energies of eight whole etches of Si and SiO₂, and missed our mark. Three of those, all by halogens or their atoms, had a stage for which no path to a stable product was found, and the other five were off by 0.8 eV on average (about 80%). These checks, and any counts of repeated searches, are from calculations in our DFT code, another code. The quickest 26 of 28 steps that were searched afresh in both codes had the same sort of outcome, though in one a search found only a part of the path. Their r²SCAN+rVV10 barriers and other energies differed by a mean 0.018 eV (under 2%), and by at most 0.05 eV but for two reaction energies (0.13 and 0.28 eV), whose searches probably found different products. The other 2 weren't compared. RPBE has no dispersion term, so can put a state that dispersion binds, as it does a large adsorbed molecule, far too high. The methods' agreement is therefore also counted without it. A value “on a cluster” is a hybrid's on the slab, corrected to the named method on a cluster that is cut from it, and so isn't independent of that hybrid's."], "members": [{"member": "Cl", "r²SCAN+rVV10": -0.17, "CCSD(T) on a cluster": -0.17, "HSE06-D3(BJ)": -0.2, "rev-vdW-DF2": -0.18, "RPBE": 0.0, "ωB97M-V on a cluster": -0.17}, {"member": "F", "r²SCAN+rVV10": -0.23, "CCSD(T) on a cluster": -0.23, "HSE06-D3(BJ)": -0.25, "rev-vdW-DF2": -0.23, "RPBE": -0.01, "ωB97M-V on a cluster": -0.23}, {"member": "H", "r²SCAN+rVV10": -0.13, "CCSD(T) on a cluster": -0.14, "HSE06-D3(BJ)": -0.17, "rev-vdW-DF2": -0.15, "RPBE": 0.03, "ωB97M-V on a cluster": -0.14}], "agreement": {"margin": 0.03, "all methods but CCSD(T) on a cluster and RPBE and ωB97M-V on a cluster": {"on_each_member's_sign": {"agree": 3, "disagree": 0}, "on_each_pair's_order": {"agree": 2, "disagree": 0, "too_close_to_tell": 1}}, "all methods": {"on_each_member's_sign": {"agree": 0, "disagree": 0, "too_close_to_tell": 3}, "on_each_pair's_order": {"agree": 1, "disagree": 0, "too_close_to_tell": 2}}, "HSE06-D3(BJ) against r²SCAN+rVV10": {"on_each_member's_sign": {"agree": 3, "disagree": 0}, "on_each_pair's_order": {"agree": 2, "disagree": 0, "too_close_to_tell": 1}, "mean_difference": -0.03, "mean_absolute_difference_as_percent_of_the_mean_size": 17.0, "mean_absolute_difference_in_changes_between_members_as_percent_of_their_mean_size": 20.0}, "rev-vdW-DF2 against r²SCAN+rVV10": {"on_each_member's_sign": {"agree": 3, "disagree": 0}, "on_each_pair's_order": {"agree": 2, "disagree": 0, "too_close_to_tell": 1}, "mean_difference": -0.01, "mean_absolute_difference_as_percent_of_the_mean_size": 5.7, "mean_absolute_difference_in_changes_between_members_as_percent_of_their_mean_size": 20.0}, "CCSD(T) on a cluster against r²SCAN+rVV10": {"on_each_member's_sign": {"agree": 3, "disagree": 0}, "on_each_pair's_order": {"agree": 2, "disagree": 0, "too_close_to_tell": 1}, "mean_difference": -0.00333, "mean_absolute_difference_as_percent_of_the_mean_size": 1.9, "mean_absolute_difference_in_changes_between_members_as_percent_of_their_mean_size": 10.0}, "RPBE against r²SCAN+rVV10": {"on_each_member's_sign": {"agree": 0, "disagree": 0, "too_close_to_tell": 3}, "on_each_pair's_order": {"agree": 1, "disagree": 0, "too_close_to_tell": 2}, "mean_difference": 0.183, "mean_absolute_difference_as_percent_of_the_mean_size": 103.8, "mean_absolute_difference_in_changes_between_members_as_percent_of_their_mean_size": 60.0}, "ωB97M-V on a cluster against r²SCAN+rVV10": {"on_each_member's_sign": {"agree": 3, "disagree": 0}, "on_each_pair's_order": {"agree": 2, "disagree": 0, "too_close_to_tell": 1}, "mean_difference": -0.00333, "mean_absolute_difference_as_percent_of_the_mean_size": 1.9, "mean_absolute_difference_in_changes_between_members_as_percent_of_their_mean_size": 10.0}}}, {"quantity": "the reaction energy, in eV", "methods_and_checks": ["Plane-wave PAW DFT on slabs in VASP 6.6.1, with no zero-point terms. A learned potential proposed the structures, r²SCAN+rVV10 converged them, and any other method is a single point on those. Where 17 saddles from the same search were set against experiments, mostly for small molecules on silicon and metals, r²SCAN+rVV10's energy from the gas was off by 0.38 eV on average (70% of their mean size), and too low in 16. Against seven measured activation energies of eliminations from silanes, halodisilanes and germanes in the gas, r²SCAN+rVV10 with zero-point terms was off by 0.18 eV on average (8%), and missed our mark on the changes between like reactions (0.28 eV off, or about 100% of their mean size). On those molecules ωB97M-V (7%) and CCSD(T) (5%) met our marks. The highest step of one atom's removal didn't predict the measured activation energies of eight whole etches of Si and SiO₂, and missed our mark. Three of those, all by halogens or their atoms, had a stage for which no path to a stable product was found, and the other five were off by 0.8 eV on average (about 80%). These checks, and any counts of repeated searches, are from calculations in our DFT code, another code. The quickest 26 of 28 steps that were searched afresh in both codes had the same sort of outcome, though in one a search found only a part of the path. Their r²SCAN+rVV10 barriers and other energies differed by a mean 0.018 eV (under 2%), and by at most 0.05 eV but for two reaction energies (0.13 and 0.28 eV), whose searches probably found different products. The other 2 weren't compared. RPBE has no dispersion term, so can put a state that dispersion binds, as it does a large adsorbed molecule, far too high. The methods' agreement is therefore also counted without it. A value “on a cluster” is a hybrid's on the slab, corrected to the named method on a cluster that is cut from it, and so isn't independent of that hybrid's."], "members": [{"member": "Cl", "r²SCAN+rVV10": -0.46, "CCSD(T) on a cluster": -0.39, "HSE06-D3(BJ)": -0.36, "rev-vdW-DF2": -0.44, "RPBE": -0.1, "ωB97M-V on a cluster": -0.5}, {"member": "F", "r²SCAN+rVV10": -0.63, "CCSD(T) on a cluster": -0.58, "HSE06-D3(BJ)": -0.55, "rev-vdW-DF2": -0.59, "RPBE": -0.18, "ωB97M-V on a cluster": -0.68}, {"member": "H", "r²SCAN+rVV10": -0.4, "CCSD(T) on a cluster": -0.34, "HSE06-D3(BJ)": -0.32, "rev-vdW-DF2": -0.39, "RPBE": 0.01, "ωB97M-V on a cluster": -0.45}], "agreement": {"margin": 0.03, "all methods but CCSD(T) on a cluster and RPBE and ωB97M-V on a cluster": {"on_each_member's_sign": {"agree": 3, "disagree": 0}, "on_each_pair's_order": {"agree": 3, "disagree": 0}}, "all methods": {"on_each_member's_sign": {"agree": 2, "disagree": 0, "too_close_to_tell": 1}, "on_each_pair's_order": {"agree": 3, "disagree": 0}}, "HSE06-D3(BJ) against r²SCAN+rVV10": {"on_each_member's_sign": {"agree": 3, "disagree": 0}, "on_each_pair's_order": {"agree": 3, "disagree": 0}, "mean_difference": 0.0867, "mean_absolute_difference_as_percent_of_the_mean_size": 17.4, "mean_absolute_difference_in_changes_between_members_as_percent_of_their_mean_size": 8.7}, "rev-vdW-DF2 against r²SCAN+rVV10": {"on_each_member's_sign": {"agree": 3, "disagree": 0}, "on_each_pair's_order": {"agree": 3, "disagree": 0}, "mean_difference": 0.0233, "mean_absolute_difference_as_percent_of_the_mean_size": 4.7, "mean_absolute_difference_in_changes_between_members_as_percent_of_their_mean_size": 13.0}, "CCSD(T) on a cluster against r²SCAN+rVV10": {"on_each_member's_sign": {"agree": 3, "disagree": 0}, "on_each_pair's_order": {"agree": 3, "disagree": 0}, "mean_difference": 0.06, "mean_absolute_difference_as_percent_of_the_mean_size": 12.1, "mean_absolute_difference_in_changes_between_members_as_percent_of_their_mean_size": 8.7}, "RPBE against r²SCAN+rVV10": {"on_each_member's_sign": {"agree": 2, "disagree": 0, "too_close_to_tell": 1}, "on_each_pair's_order": {"agree": 3, "disagree": 0}, "mean_difference": 0.407, "mean_absolute_difference_as_percent_of_the_mean_size": 81.9, "mean_absolute_difference_in_changes_between_members_as_percent_of_their_mean_size": 39.1}, "ωB97M-V on a cluster against r²SCAN+rVV10": {"on_each_member's_sign": {"agree": 3, "disagree": 0}, "on_each_pair's_order": {"agree": 3, "disagree": 0}, "mean_difference": -0.0467, "mean_absolute_difference_as_percent_of_the_mean_size": 9.4, "mean_absolute_difference_in_changes_between_members_as_percent_of_their_mean_size": 4.3}}}]}